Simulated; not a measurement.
{"material": "amorphous Sc₀.₈Nb₀.₂O₁.₇ on 4H-SiC", "family": "amorphous insulators on GaN and silicon carbide", "design": {"channel": "4H-SiC", "host": "Sc", "guest": "Nb", "share": 0.2, "nitrogen": 0}, "what": "one cell of amorphous Sc₀.₈Nb₀.₂O₁.₇", "formula": "Nb8Sc32O68", "method": "Quenched from the melt with the learned potential PET-MAD, which also gave the vibrations, and relaxed with its cell in r²SCAN (our DFT code). The gap with vibrations is from one snapshot, so its difference from the gap at rest is noisy. A gap is at Γ. It passes over one filled level for every 20 anions, and up to as many empty ones that are spread over fewer than ten atoms. Our DFT code is version 0.2.0, and VASP is version 6.6.1, in our patched build r10. PET-MAD gives forces in two ways, as the gradient of its energy and by a quicker direct prediction, which needn't agree with it. This cell was quenched with the gradient, and the glasses in the method's own check against measurements with the direct forces. The optical permittivity is from r²SCAN in VASP.", "check_against_measurements": {"summary": "Barriers for holes were compared with 18 photoemission values from three groups, mostly of simple oxides on GaN. A change of insulator within one group's values was 0.63 eV off, against 1.03 eV for predicting no change, but among the metal oxides alone it was hardly better than predicting no change. Barriers for electrons failed the same check (1.6 eV off, no better than no change), and oxynitrides, the interface's own dipole and the other properties are unchecked.", "properties": {"barrier for holes": {"bar": "missed, with an error in a change of 0.63 eV, where 0.5 was allowed and predicting no change gives 1.03", "least_change_taken_as_resolved": "0.65 eV"}}, "failed": {"barrier for electrons": "an error in a change of 1.63 eV, against a bar of 0.50 and 1.60 for predicting no change"}}, "known_limit": "Against 12 measured cases on GaN and SiC, ten of this method's conduction edges were within about 0.8 eV, as often high as low. MgO's was about 3 eV too low, and that of an oxide of Al and Ti 1.5 eV too high. So a change in the barrier for electrons between insulators was no better than predicting none.", "caveats": ["By our own rule, a cell is partly crystallised if its cations' strongest Bragg peak is over half a perfect crystal's. Glassy ones have 0.15 to 0.4 of it, and some lie between.", "The hybrid's gaps of these glasses can miss those of real films by about 2 eV either way. Silica's is 9.9 eV against a measured 8.9 (Afanas'ev and Stesmans, 2000), and MgO's barriers on GaN are 2.3 eV for holes and 0.1 for electrons, against a measured 1.2 and 2.8 (Supardan and colleagues, 2019)."], "quench_ps": 13.8, "partly_crystallised": false, "density_g_cm3": 3.788, "optical_permittivity_zz": 4.278, "gap_ev": {"r2scan": 3.823, "hse06": 4.928, "dielectric_dependent_pbe0": 5.547, "dielectric_dependent_pbe0_with_vibrations": 5.333}, "cations": {"Nb": {"anions_around": 5.625, "median_bond_angstrom": 1.963}, "Sc": {"anions_around": 5.656, "median_bond_angstrom": 2.098}}, "largest_force_left_ev_angstrom": 0.023, "structure_from_learned_potential": {"lattice_angstrom": [[11.304, 0.0, 0.0], [0.0, 11.304, 0.0], [0.0, 0.0, 11.304]], "sites_fractional": [["Sc", 0.5793, 0.9834, 0.2322], ["Nb", 0.9157, 0.9877, 0.1536], ["Sc", 0.3795, 0.4842, 0.1642], ["O", 0.2603, 0.3587, 0.1924], ["Sc", 0.822, 0.2533, 0.2157], ["O", 0.6318, 0.937, 0.7553], ["Sc", 0.6509, 0.7763, 0.0433], ["Sc", 0.4658, 0.9295, 0.7152], ["O", 0.436, 0.0963, 0.286], ["O", 0.8898, 0.2205, 0.7798], ["O", 0.9893, 0.5447, 0.1264], ["Sc", 0.4516, 0.8256, 0.4673], ["O", 0.9704, 0.962, 0.9987], ["O", 0.5782, 0.2913, 0.7041], ["O", 0.2256, 0.2594, 0.4477], ["O", 0.3373, 0.1894, 0.6516], ["Sc", 0.8193, 0.0616, 0.4378], ["O", 0.442, 0.0681, 0.8362], ["Nb", 0.1014, 0.4235, 0.1975], ["Sc", 0.6509, 0.2787, 0.5392], ["Nb", 0.8199, 0.568, 0.1949], ["Sc", 0.0957, 0.18, 0.3523], ["O", 0.6797, 0.4567, 0.8733], ["O", 0.206, 0.0313, 0.3809], ["Sc", 0.3948, 0.6339, 0.9337], ["O", 0.8932, 0.1522, 0.0799], ["O", 0.2262, 0.5933, 0.8186], ["Sc", 0.6032, 0.0978, 0.9799], ["Sc", 0.2142, 0.6437, 0.4348], ["O", 0.6089, 0.4742, 0.5194], ["O", 0.7571, 0.0854, 0.9045], ["O", 0.7126, 0.7502, 0.8659], ["O", 0.5372, 0.404, 0.2277], ["O", 0.3109, 0.298, 0.881], ["O", 0.2642, 0.6138, 0.0841], ["Sc", 0.9454, 0.7676, 0.5697], ["O", 0.091, 0.1791, 0.9241], ["Sc", 0.6103, 0.3941, 0.0201], ["O", 0.7701, 0.4994, 0.3438], ["Sc", 0.0464, 0.8536, 0.8645], ["Sc", 0.0786, 0.7079, 0.1765], ["O", 0.6437, 0.1538, 0.1547], ["O", 0.7585, 0.7197, 0.5021], ["O", 0.7665, 0.6286, 0.0461], ["O", 0.9698, 0.5294, 0.8451], ["Sc", 0.5833, 0.4759, 0.7178], ["Sc", 0.5824, 0.5359, 0.3447], ["O", 0.9199, 0.8998, 0.4331], ["O", 0.4669, 0.8558, 0.2936], ["O", 0.9195, 0.0965, 0.2896], ["O", 0.6868, 0.9563, 0.3747], ["Sc", 0.7789, 0.0327, 0.736], ["O", 0.9528, 0.5877, 0.5618], ["O", 0.039, 0.8919, 0.2099], ["O", 0.1544, 0.1502, 0.183], ["O", 0.4181, 0.6001, 0.2985], ["O", 0.1963, 0.9516, 0.8721], ["O", 0.8172, 0.3685, 0.5794], ["O", 0.5416, 0.2566, 0.9353], ["O", 0.1388, 0.5491, 0.2975], ["O", 0.7609, 0.1345, 0.5911], ["Sc", 0.357, 0.128, 0.4733], ["O", 0.3899, 0.4142, 0.6855], ["O", 0.063, 0.7326, 0.9987], ["Sc", 0.3696, 0.746, 0.1925], ["Sc", 0.8004, 0.5806, 0.8724], ["Sc", 0.2847, 0.036, 0.2061], ["O", 0.2137, 0.7701, 0.2951], ["O", 0.4833, 0.6083, 0.7794], ["O", 0.9819, 0.1622, 0.5059], ["O", 0.6773, 0.6754, 0.2469], ["O", 0.7746, 0.4039, 0.1297], ["O", 0.3543, 0.6963, 0.5296], ["Nb", 0.4282, 0.2454, 0.7854], ["Sc", 0.3396, 0.5871, 0.6762], ["Sc", 0.2404, 0.3432, 0.6005], ["Sc", 0.552, 0.2378, 0.291], ["O", 0.8193, 0.8699, 0.6592], ["O", 0.4995, 0.2356, 0.4603], ["O", 0.7782, 0.8963, 0.1625], ["O", 0.7224, 0.2274, 0.3665], ["O", 0.0671, 0.3544, 0.6605], ["O", 0.0222, 0.7415, 0.7316], ["O", 0.4055, 0.9706, 0.5505], ["O", 0.9131, 0.6954, 0.2685], ["O", 0.9537, 0.0013, 0.7896], ["Sc", 0.0993, 0.8898, 0.3818], ["Nb", 0.9435, 0.1204, 0.9136], ["Nb", 0.3354, 0.9568, 0.9488], ["Sc", 0.7887, 0.5419, 0.5223], ["O", 0.4577, 0.4813, 0.0075], ["O", 0.9937, 0.3249, 0.2753], ["O", 0.4039, 0.8318, 0.8551], ["O", 0.297, 0.8865, 0.0963], ["O", 0.4924, 0.7103, 0.0613], ["O", 0.3398, 0.1037, 0.0437], ["Sc", 0.1073, 0.5633, 0.9552], ["Nb", 0.6919, 0.7731, 0.6952], ["O", 0.7305, 0.5998, 0.697], ["O", 0.1111, 0.7687, 0.5037], ["Nb", 0.9336, 0.265, 0.6273], ["Sc", 0.2188, 0.2423, 0.0286], ["Sc", 0.0616, 0.5633, 0.6948], ["Sc", 0.7793, 0.8007, 0.3455], ["O", 0.2031, 0.5216, 0.5735], ["O", 0.1151, 0.3954, 0.0293], ["O", 0.5492, 0.7904, 0.6128], ["O", 0.5625, 0.9401, 0.0573]]}, "structure_after_r2scan": {"lattice_angstrom": [[11.004, -0.013, 0.007], [-0.013, 11.465, -0.017], [0.007, -0.017, 11.361]], "sites_fractional": [["Sc", 0.5803, 0.9846, 0.23], ["Nb", 0.9106, 0.9854, 0.1539], ["Sc", 0.3744, 0.4862, 0.1665], ["O", 0.2591, 0.3548, 0.1892], ["Sc", 0.8178, 0.2483, 0.2153], ["O", 0.6349, 0.9328, 0.763], ["Sc", 0.6511, 0.7872, 0.0312], ["Sc", 0.4663, 0.9329, 0.7158], ["O", 0.4363, 0.0966, 0.2891], ["O", 0.8976, 0.2091, 0.7734], ["O", 0.9837, 0.5425, 0.1269], ["Sc", 0.4638, 0.8336, 0.4646], ["O", 0.9665, 0.9587, 0.0002], ["O", 0.5807, 0.2911, 0.7068], ["O", 0.2241, 0.2584, 0.4448], ["O", 0.3351, 0.1939, 0.651], ["Sc", 0.8154, 0.0559, 0.4406], ["O", 0.4456, 0.0728, 0.8347], ["Nb", 0.0961, 0.4219, 0.1961], ["Sc", 0.6503, 0.2779, 0.54], ["Nb", 0.8121, 0.5666, 0.1983], ["Sc", 0.0934, 0.1784, 0.3501], ["O", 0.6846, 0.4585, 0.8742], ["O", 0.2046, 0.0309, 0.3788], ["Sc", 0.3963, 0.6323, 0.9321], ["O", 0.8938, 0.147, 0.0812], ["O", 0.2309, 0.5963, 0.8169], ["Sc", 0.5976, 0.1049, 0.9817], ["Sc", 0.2247, 0.6429, 0.4269], ["O", 0.6077, 0.4748, 0.5259], ["O", 0.7548, 0.0905, 0.9029], ["O", 0.7272, 0.7545, 0.8668], ["O", 0.5319, 0.4068, 0.2344], ["O", 0.3105, 0.301, 0.8809], ["O", 0.2594, 0.6153, 0.0817], ["Sc", 0.9513, 0.7658, 0.5681], ["O", 0.0933, 0.1751, 0.9261], ["Sc", 0.6134, 0.3995, 0.0207], ["O", 0.7696, 0.4969, 0.3475], ["Sc", 0.0442, 0.8493, 0.8651], ["Sc", 0.0758, 0.7066, 0.1719], ["O", 0.6448, 0.1534, 0.1571], ["O", 0.7588, 0.7168, 0.5062], ["O", 0.7513, 0.6272, 0.0527], ["O", 0.973, 0.5284, 0.8425], ["Sc", 0.5869, 0.4749, 0.7203], ["Sc", 0.5755, 0.5349, 0.3535], ["O", 0.919, 0.8967, 0.4313], ["O", 0.4612, 0.8615, 0.2893], ["O", 0.9133, 0.0917, 0.2897], ["O", 0.6778, 0.9488, 0.3805], ["Sc", 0.7795, 0.0327, 0.7347], ["O", 0.9599, 0.5885, 0.5579], ["O", 0.0359, 0.8909, 0.2075], ["O", 0.1529, 0.1472, 0.1814], ["O", 0.4083, 0.6024, 0.2996], ["O", 0.1972, 0.9484, 0.8753], ["O", 0.8188, 0.3677, 0.5816], ["O", 0.5424, 0.2629, 0.9386], ["O", 0.1428, 0.5429, 0.2951], ["O", 0.7542, 0.1316, 0.5899], ["Sc", 0.3539, 0.1269, 0.4736], ["O", 0.3948, 0.4211, 0.6873], ["O", 0.0534, 0.7275, 0.996], ["Sc", 0.3705, 0.7468, 0.1903], ["Sc", 0.8036, 0.5854, 0.8763], ["Sc", 0.2843, 0.0344, 0.2058], ["O", 0.2099, 0.7669, 0.2893], ["O", 0.491, 0.6125, 0.7806], ["O", 0.9806, 0.1595, 0.5053], ["O", 0.6687, 0.6694, 0.2628], ["O", 0.7723, 0.402, 0.1333], ["O", 0.3674, 0.699, 0.5213], ["Nb", 0.4284, 0.2444, 0.7861], ["Sc", 0.3478, 0.594, 0.6719], ["Sc", 0.2497, 0.3497, 0.5929], ["Sc", 0.5467, 0.2399, 0.2924], ["O", 0.8209, 0.8734, 0.6522], ["O", 0.4929, 0.2427, 0.4606], ["O", 0.7661, 0.8952, 0.1636], ["O", 0.7188, 0.2253, 0.3685], ["O", 0.0736, 0.3561, 0.6567], ["O", 0.0234, 0.7398, 0.7298], ["O", 0.4091, 0.9732, 0.5491], ["O", 0.9098, 0.6945, 0.2669], ["O", 0.9531, 0.994, 0.7934], ["Sc", 0.1005, 0.8868, 0.3792], ["Nb", 0.9432, 0.1141, 0.9152], ["Nb", 0.34, 0.9553, 0.9529], ["Sc", 0.7917, 0.5404, 0.525], ["O", 0.4576, 0.4864, 0.0115], ["O", 0.9903, 0.3204, 0.2749], ["O", 0.4083, 0.8357, 0.8541], ["O", 0.2928, 0.8864, 0.0967], ["O", 0.4926, 0.7165, 0.0568], ["O", 0.3452, 0.1027, 0.0445], ["Sc", 0.1099, 0.5606, 0.955], ["Nb", 0.6964, 0.7732, 0.695], ["O", 0.737, 0.602, 0.7004], ["O", 0.1192, 0.7688, 0.5002], ["Nb", 0.9389, 0.2642, 0.6259], ["Sc", 0.221, 0.2427, 0.03], ["Sc", 0.0666, 0.564, 0.6939], ["Sc", 0.7755, 0.7959, 0.3488], ["O", 0.2111, 0.5263, 0.5694], ["O", 0.1132, 0.3949, 0.0286], ["O", 0.5502, 0.7951, 0.617], ["O", 0.5528, 0.9462, 0.0523]]}, "run_times": ["r²SCAN and HSE06 on the channel's crystal in our DFT code (8 atoms): 8 s on 16 vCPUs (Intel Xeon).", "melt and quench of the insulator on the channel with PET-MAD, 10 runs (277 atoms): 581 to 1,814 s each on 16 vCPUs (AMD EPYC, Intel Xeon).", "r²SCAN relaxation of the stack in our DFT code, 10 runs (373 atoms): 187 to 442 s each on 16 vCPUs (Intel Xeon).", "melt, quench and vibrations of the glass with PET-MAD, on its energy's gradient, 6 runs (108 atoms): 3,341 to 3,578 s each on 4 vCPUs (AMD EPYC).", "r²SCAN relaxation of the glass in our DFT code, 6 runs (108 atoms): 97 to 418 s each on 16 vCPUs (AMD EPYC, Intel Xeon).", "levels of the glass in our DFT code, once with HSE06 and twice with dielectric-dependent PBE0, 6 runs (108 atoms): 257 to 333 s each on 16 vCPUs (AMD EPYC)."]}